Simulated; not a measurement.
{"step": "Ni(dmap)2* → Ni(CH3N(CH3)CHCH(CH3)O)(dmap)* + H*", "covered_by": "CH3*, 6 in the cell, or 3.9 a nm²", "abbreviations": {"dmap": "1-dimethylamino-2-propoxide, C5H12NO"}, "face": "NiSi(111)", "about": "Part of a network of reactions for the thermal atomic layer deposition of NiSi on itself. The slab was cut from the crystal at rev-vdW-DF2's lattice (a = 5.156, b = 3.364, c = 5.600 Å), and is 8.2 Å thick, with its lowest 57% of atoms held and Ni and Si outermost. In rev-vdW-DF2 it had the lowest surface energy, by only 1 to 3%, of 39 endings of 9 low-index faces that aren't polar, each in its smallest cell, at chemical potentials midway between those of the film's equilibria with its two neighbouring solids. In rev-vdW-DF2's tests of this slab with Cl, CO and an adatom, a finer k-mesh than the energies' moved an energy of adsorption by up to 0.01 eV (0.8%), a wider cell (where the site was the same) by 0.009 eV (0.7%), and more held layers by 0.03 eV (2.3%), where the percentages are of those energies' mean size.", "method": "Plane-wave PAW DFT in our DFT code. rev-vdW-DF2 made the structures and vibrations, from starts that learned potentials proposed, and r²SCAN+rVV10, optB88-vdW and RPBE are single points on those structures. optB88-vdW is close kin to rev-vdW-DF2, so their agreement shows little. RPBE has no dispersion, so it binds large fragments too weakly, to the slab and to each other. A star marks what is adsorbed. Energies are electronic, with no zero-point energy unless they say so. PET-MAD ran with D3 dispersion. The slab is Ni56Si64, with its lowest 68 atoms held, in a cell of 1.54 nm² by 27.5 Å, with a dipole correction. Its k-mesh is 2×2 shifted for structures and 3×3 shifted for energies, which are extrapolated from a Gaussian smearing of 0.2 eV. Each energy had a search for lower electronic states. rev-vdW-DF2's also tested for a magnet, and the other methods have spin only where it found one. In a bond or a structure the slab's atoms are marked (s) and the layer's (l), and z is from the slab's highest atom under the layer alone. Atoms count as bonded within 1.22 times the sum of their covalent radii plus 0.1 Å, and hollows of different stacking aren't told apart. Wavenumbers are with the slab held still, so by the reduced mass the stretch of a bond to one of its atoms is too low, by up to about half where that atom is much the lighter. The layer is held still too, so the stretch of a heavy atom's bond to one of its light atoms can be several times too low. The layer's copies are spectators, and whatever the equation names is added to them. Every structure has that same count, which stay whole on the slab but are arranged anew, and its energy is taken against the layer alone, as its own search arranged it, which needn't be the lowest way. What is added can squeeze the spectators into the rest of a small cell, which can cost more than on a wide face at this coverage. Only a metal atom that is added, bare or in a complex, may bond to spectators, and not if one of its ligands is their like. Any other bond to one counts as another species, and so as another step. Whether such a layer would form, or last at a process's temperature, isn't tested here. Each reactant and product is at its lowest found, in a cell of its own with the whole layer. But Ni(dmap)2* was sought by landing the free molecule, so a lower form may lie behind a barrier. A path may pass through such a form, and the values still count from the given one.", "the_layer_alone_in_rev-vdW-DF2": {"copies_by_their_bonds": {"C to 1 Si": 6}}, "search": "The learned potential PET-MAD began 18 scans and 40 guesses with the bonds half made, tried tops in 112 further arrangements of the spectators, and refined the lowest. A further search put DFT's top on the clean face among the spectators. Another search began from a low pose of Ni(dmap)2* that DFT had relaxed, and DFT also tried pulling that apart. DFT tried only the lowest few paths, and a lower one may exist. Moves between sites, of the spectators too, are taken to be faster than the step.", "known_errors": ["Against 15 barriers of small molecules on Ru, Rh, Ir and NiAl, derived from measurements (three are those of functionals that match molecular beams, one of them RPBE), the mean absolute error was 0.41 eV (46% of the mean size) in rev-vdW-DF2, 0.50 (55%) in r²SCAN+rVV10, 0.35 (39%) in optB88-vdW and 0.16 (18%) in RPBE. On average rev-vdW-DF2 put the 7 from the gas 0.56 eV (77%) too low, the 5 splittings on the surface 0.29 eV (31%) too low and the 3 recombinations 0.28 eV (22%) too high. In rev-vdW-DF2, 29 differences between them of over 0.2 eV (0.87 on average) were 58% off, and 86% had the right sign. So rev-vdW-DF2 missed our pass mark (0.2 eV and 25%, with differences under 50% off and 85% right in sign). RPBE met it. Trends between faces are barely tested. No measured case had a halogen, a precursor or a large ligand, or was on Mo or a silicide.", "In all 26 whole reactions that were checked against tabulated enthalpies (of metal halides, carbonyls and RuO₄), all four methods put the way from the gaseous precursor to the film too far uphill, by a mean 1.6 to 1.9 eV a molecule (47% to 57% of the mean size). Their spread doesn't show this error, and how it's shared among the steps is unknown.", "That check is of clean faces. Among spectators only two values were checked, water's binding among O on Ru and CO's barrier to burning among O on Rh (with 0.44 of a layer, against the measured 0.5), and the mean absolute error was 0.18 eV (20% of the mean size) in rev-vdW-DF2, 0.33 (37%) in r²SCAN+rVV10, 0.18 (21%) in optB88-vdW and 0.27 (30%) in RPBE. These are too few for a pass.", "A lower arrangement may exist. A fragment that is no step's reactant has seldom had such a start.", "Of 161 random states and tops on covered faces, a search twice as long from another seed found one lower by over 0.1 eV for 29 (18%), by 1.12 eV at most, and only a higher one for 25. It found one for 1 of the 2 that had none.", "In 14 random cases with no spin in the narrower cells, VASP's r²SCAN+rVV10 gave the saddles' heights over their two ends within 0.008 eV of this program's on average (1.0% of their mean size), and 0.04 eV at worst."], "outcome": "The top is a saddle that was converged on DFT's forces, with a negative curvature along its mode. DFT relaxations from its two sides gave the structures before and after it. Those could stop at 0.05 eV/Å, so either may be a shelf and no true minimum.", "top_above_the_reactants_eV": {"covered": {"rev-vdW-DF2": 2.12, "r²SCAN+rVV10": 2.1, "optB88-vdW": 2.16, "RPBE": 2.27, "range": "0.17 eV, 8% of their mean size (0.06 eV without RPBE)"}, "clean": {"rev-vdW-DF2": 2.13, "r²SCAN+rVV10": 2.24, "optB88-vdW": 2.23, "RPBE": 2.57}}, "top_above_the_free_molecule_eV": {"covered": {"rev-vdW-DF2": -0.52, "r²SCAN+rVV10": -0.75, "optB88-vdW": -0.7, "RPBE": 2.23, "range": "2.98 eV, 284% of their mean size (0.23 eV without RPBE)", "signs": "differ, but only by RPBE's"}, "clean": {"rev-vdW-DF2": -2.58, "r²SCAN+rVV10": -2.83, "optB88-vdW": -2.64, "RPBE": -0.16}}, "rise_of_the_top_from_the_clean_face_eV": {"rev-vdW-DF2": 2.06, "r²SCAN+rVV10": 2.07, "optB88-vdW": 1.94, "RPBE": 2.39, "range": "0.45 eV, 21% of their mean size (0.13 eV without RPBE)", "signs": "agree"}, "entrance": "PET-MAD pressed the molecule through the layer onto the slab and lifted it off in several ways, and DFT relaxed only the highest point of the lowest one or two, with the height of its centre held and springs that keep its bonds from stretching far, which can raise it. A point whose layer then moved by over 0.8 Å is passed over, so the easiest way in may be lower. It lay 4.3 Å from the slab, and at -0.18 eV against the free molecule in rev-vdW-DF2. So no clear barrier over the gas was seen, but the potential may hide one further in. The layer moved by up to 0.3 Å in that relaxation, so a point further in may lie higher.", "rates": {"about": "By transition-state theory, at kT/h over the highest in free energy of the top and the two sides, with no tunnelling, diffusion or count of equivalent paths. Where two fragments meet, a constant is per site, and is to be multiplied by both coverages. The adsorbate's atoms vibrate harmonically on a rigid slab, with imaginary modes and those under 50 cm⁻¹ raised to that, which understates the entropy of what is loosely bound. They leave out the layer's own vibrations and the entropy of its arrangements. The products apart have no energy here, so no rise to them is counted.", "°C": [200, 300, 400], "forward": {"rev-vdW-DF2_zero_point_change_to_the_top_eV": -0.25, "rev-vdW-DF2_prefactor_over_the_top_at_300_°C_per_s": "1.3e+13", "log10_rate_constant_per_s": {"rev-vdW-DF2": [-6.9, -3.3, -0.8], "r²SCAN+rVV10": [-6.7, -3.2, -0.6], "optB88-vdW": [-7.4, -3.7, -1.1], "RPBE": [-8.6, -4.7, -1.9], "range": [1.9, 1.5, 1.3], "range_without_RPBE": [0.7, 0.5, 0.5]}}, "from_the_gas": {"about": "Of an ideal gas that is trapped at every collision, and then either leaves or takes this step, on 15 sites a nm². It assumes a free way to where the path begins, which may be a ready hole in the layer, so the real chance may be orders of magnitude lower.", "collisions_per_site_and_s_at_10_Pa": [5000.0, 4500.0, 4200.0], "log10_chance_per_collision_if_the_way_in_is_free": {"rev-vdW-DF2": [0.0, 0.0, -0.1], "r²SCAN+rVV10": [0.0, 0.0, 0.0], "optB88-vdW": [0.0, 0.0, 0.0], "RPBE": [-26.8, -22.9, -20.1], "range": [26.8, 22.9, 20.1], "range_without_RPBE": [0.0, 0.0, 0.1]}}}, "in_rev-vdW-DF2": {"apart": {"Ni(dmap)2*": "Ni to 2 Ni and 3 Si; O to 1 Si (×2)"}, "along_the_path": {"before": {"eV_against_the_top_on_the_structures_mesh": -2.1, "parting_C28–H30_Å": 1.1, "bonded": "Ni to 2 Ni and 3 Si; O to 1 Si (×2)"}, "top": {"eV_against_the_top_on_the_structures_mesh": 0.0, "parting_C28–H30_Å": 2.09, "bonded": "Ni to 2 Ni and 3 Si; O to 1 Si (×2); H to 1 Si"}, "after": {"eV_against_the_top_on_the_structures_mesh": -0.13, "parting_C28–H30_Å": 2.69, "bonded": "Ni to 2 Ni and 3 Si; O to 1 Si (×2); H to 1 Ni and 1 Si"}}, "at_the_top": {"bonds_to_the_slab_Å": {"Ni1–Si(s)": [2.15, 2.21, 2.52], "Ni1–Ni(s)": [2.65, 2.66], "O8–Si(s)": [1.72], "O27–Si(s)": [1.68], "H30–Si(s)": [1.68]}, "own_bonds_Å": {"C2–C6": 1.52, "C6–O8": 1.46, "C6–C9": 1.53, "C9–N12": 1.46, "N12–C13": 1.46, "N12–C17": 1.46, "C21–C25": 1.54, "C25–O27": 1.44, "C25–C28": 1.5, "Ni1–N31": 2.12, "C28–N31": 1.43, "N31–C32": 1.49, "N31–C36": 1.48}, "bader_charge_e": -2.17, "bader_charges_e": {"Ni1": -0.12, "C2": 0.01, "C6": 0.45, "O8": -1.32, "C9": 0.35, "N12": -0.95, "C13": 0.34, "C17": 0.32, "C21": 0.03, "C25": 0.49, "O27": -1.32, "C28": 0.23, "N31": -0.97, "C32": 0.28, "C36": 0.28}, "work_function_eV": {"the_layer_alone": 4.24, "with_it": 3.43}, "moment_of_the_cell_μB": 0.19, "wavenumbers_cm-1": "793i 54 61 64 83 88 92 107 115 130 148 154 164 167 187 198 214 226 231 242 251 254 263 279 301 303 314 324 341 362 397 401 408 439 464 467 489 507 587 590 648 713 823 830 847 868 892 908 922 976 990 1025 1028 1034 1042 1052 1072 1077 1078 1087 1098 1103 1138 1140 1159 1187 1224 1249 1259 1269 1284 1288 1320 1339 1349 1360 1362 1382 1389 1403 1411 1421 1425 1426 1426 1429 1431 1433 1436 1440 1441 1445 1453 1453 2775 2790 2808 2815 2879 2890 2916 2926 2938 2961 2964 2970 2992 3004 3004 3007 3011 3014 3029 3035 3046 3052 3068", "to_the_nearest_spectators_Å": ["H38–H(l) 2.04", "O27–H(l) 2.31", "H4–H(l) 2.55"], "structure_Å": "Ni1 0.00 0.00 0.88; C2 2.11 2.31 2.95; H3 2.79 3.04 3.42; H4 1.64 2.78 2.07; H5 1.32 2.07 3.68; C6 2.89 1.07 2.53; H7 3.77 1.38 1.95; O8 2.07 0.24 1.66; C9 3.32 0.25 3.74; H10 3.70 0.95 4.53; H11 2.42 -0.23 4.16; N12 4.31 -0.78 3.45; C13 4.31 -1.81 4.49; H14 3.32 -2.28 4.55; H15 4.56 -1.39 5.50; H16 5.05 -2.58 4.24; C17 5.64 -0.22 3.28; H18 5.99 0.30 4.21; H19 5.65 0.50 2.45; H20 6.35 -1.02 3.03; C21 -2.95 -2.89 3.70; H22 -3.02 -3.99 3.63; H23 -2.17 -2.63 4.43; H24 -3.92 -2.51 4.07; C25 -2.67 -2.32 2.31; H26 -1.72 -2.74 1.92; O27 -3.76 -2.81 1.49; C28 -2.62 -0.82 2.23; H29 -3.54 -0.27 2.45; H30 -3.07 -0.60 0.20; N31 -1.40 -0.12 2.47; C32 -0.52 -0.72 3.51; H33 -1.04 -0.71 4.49; H34 -0.27 -1.75 3.25; H35 0.40 -0.14 3.58; C36 -1.70 1.28 2.85; H37 -0.77 1.84 3.00; H38 -2.26 1.75 2.03; H39 -2.30 1.29 3.78; Ni(s) 0.68 0.17 -1.67; Si(s) -0.50 1.75 -0.37; Si(s) -0.91 -1.24 -0.62; Ni(s) 1.14 -2.09 -0.31; Si(s) 2.36 -0.08 0.00; Si(s) -3.56 -3.32 -0.09; Si(s) -3.73 0.69 -0.64; H(l) -4.04 2.66 2.44; H(l) -5.99 -3.11 1.99; H(l) 1.93 5.31 2.26"}}, "doubts": ["Some of these results are doubtful; see the notes after them."], "notes_on_the_results": {"doubts": ["Ni(dmap)2* is 1.58 eV higher in rev-vdW-DF2 in the lowest pose found with no bond past the usual limit.", "In rev-vdW-DF2 1 of 6 starts of Ni(dmap)2* on the clean face didn't stay as they were. The lowest of those became Ni(dmap)* + dmap*, 0.53 eV above the given state, which may be short-lived."]}, "run_times": ["a search for a fragment's layers with the learned potential PET-MAD (200 atoms): 7,613 s on 16 vCPUs (AMD EPYC).", "anneals by molecular dynamics, and relaxations with a learned potential, and not DFT (144 atoms): 77 s on one shared H100.", "relaxations with a learned potential, and not DFT (144 atoms): 1 s on one shared H100.", "rev-vdW-DF2 relaxation of a slab in our DFT code, 5 runs (144 atoms): 240 to 647 s each on 16 vCPUs (AMD EPYC, Intel Xeon).", "rev-vdW-DF2 single point on a slab in our DFT code, with a search for lower electronic states, 2 runs (144 atoms): 77 to 675 s each on 16 vCPUs (Intel Xeon).", "a search for a fragment's poses with the learned potential PET-MAD (159 atoms): 4,550 s on 16 vCPUs (Intel Xeon).", "a search for a step's saddles with the learned potential PET-MAD, 4 runs (159 to 183 atoms): 1,420 to 6,044 s each on 16 vCPUs (AMD EPYC, Intel Xeon).", "a search for a fragment's poses among spectators with the learned potential PET-MAD (183 atoms): 2,977 s on 16 vCPUs (Intel Xeon).", "rev-vdW-DF2 search for a saddle and its ends in our DFT code, with the learned potential PET-MAD choosing the steps, 3 runs (183 atoms): 1,373 to 2,034 s each on 16 vCPUs (AMD EPYC).", "a run of our DFT code that needed more memory (144 atoms): 935 s on 16 vCPUs (Intel Xeon).", "rev-vdW-DF2 single point on a slab in our DFT code, with a search for lower electronic states, 2 runs (144 to 183 atoms): 274 to 610 s each on 32 vCPUs (AMD EPYC).", "r²SCAN+rVV10 single point on a slab in our DFT code, with a search for lower electronic states (144 atoms): 590 s on 16 vCPUs (Intel Xeon).", "optB88-vdW single point on a slab in our DFT code, with a search for lower electronic states (144 atoms): 161 s on 16 vCPUs (Intel Xeon).", "RPBE single point on a slab in our DFT code, with a search for lower electronic states (144 atoms): 171 s on 16 vCPUs (Intel Xeon).", "r²SCAN+rVV10 single point on a slab in our DFT code, with a search for lower electronic states (183 atoms): 392 s on 32 vCPUs (AMD EPYC).", "optB88-vdW single point on a slab in our DFT code, with a search for lower electronic states (183 atoms): 522 s on 32 vCPUs (Intel Xeon).", "RPBE single point on a slab in our DFT code, with a search for lower electronic states (183 atoms): 390 s on 32 vCPUs (Intel Xeon).", "rev-vdW-DF2 force constants of an adsorbate by finite differences in our DFT code, 7 runs (183 atoms): 1,936 to 6,401 s each on 16 vCPUs (AMD EPYC, Intel Xeon)."]}